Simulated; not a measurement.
{"formula": "V3As2", "space_group": "P4/m", "property": "relaxed structure and formation energy", "method": {"name": "r²SCAN", "program": "dft", "known_error": "On magnetic metals in our tests, it missed measured formation enthalpies by 0.08 eV per atom and volumes by 2% on average. Its competing phases and elements may have used any of our builds. Put on one zero, their energies agreed within 0.13 meV per atom in nine of ten, but about one magnetic run in fifty ended in another state."}, "notes": ["A learned potential took the relaxation's first steps, and DFT finished it. No distortion of lower symmetry was looked for, except any that an order of spins or orbitals brings, so the crystal may be unstable against one.", "The hull is built from a list of measured and predicted phases of these elements, in the same method. Most of those were relaxed by a learned potential and then loosely by DFT, which in a few left the potential's cell as it was.", "In our tests the cohesive energies of 22 transition metals missed by 0.4 eV per atom on average, and a compound carries its elements' errors in proportion.", "The states at the Fermi level are averaged over about 0.1 eV.", "A label such as V1 counts that element's sites, in the structure's order.", "The formation energy is relative to bcc V and black As (not its usual form).", "r²SCAN can give a metal moments that are too large, or that the real one lacks, and can choose the wrong order.", "r²SCAN's large moments on V made several metals' volumes over 5% too large in our tests."], "caution": "Some of these results are doubtful; see the notes after them.", "structure": {"cell": {"a": 9.531, "c": 3.319}, "sites": [["V", "1a", 0, 0, 0], ["V", "1d", 0.5, 0.5, 0.5], ["V", "2e", 0, 0.5, 0], ["V", "4j", 0.3146, 0.3736, 0], ["V", "4k", 0.1022, 0.7893, 0.5], ["As", "4j", 0.0875, 0.2546, 0], ["As", "4k", 0.217, 0.548, 0.5]], "relaxed_in": "r²SCAN", "before_relaxation": {"source": "a measured one from the Crystallography Open Database", "space_group": "P4/m", "cell": {"a": 9.413, "c": 3.336}, "sites": [["V", "1a", 0, 0, 0], ["V", "1d", 0.5, 0.5, 0.5], ["V", "2e", 0, 0.5, 0], ["V", "4j", 0.3207, 0.3667, 0], ["V", "4k", 0.1031, 0.7848, 0.5], ["As", "4j", 0.0882, 0.254, 0], ["As", "4k", 0.2152, 0.5395, 0.5]]}}, "values": {"formation_energy_eV_per_atom": -0.612, "energy_above_hull_meV_per_atom": 1, "cohesive_energy_eV_per_atom": 4.56, "band_gap_eV": 0.0, "states_at_fermi_level_per_eV_per_atom": 0.43, "unenhanced_sommerfeld_coefficient_mJ_per_K2_per_mol_of_atoms": 1.02, "density_g_per_cm3": 6.67, "volume_Å3_per_atom": 15.08, "magnetic_order": "ferrimagnetic", "kind_of_order_is_decided_in_this_method": true, "net_moment_μB_per_formula_unit": 1.0, "dimensions_of_bonding": 3, "is_polar": false, "nearest_neighbours_Å": {"V–As": 2.44, "V–V": 2.71}, "neighbours": {"V1": "4 As at 2.57 Å and 10 V (8 at 2.78 and 2 at 3.32 Å)", "V2": "10 V (8 at 2.71 and 2 at 3.32 Å) and 4 As at 2.74 Å", "V3": "6 As (2 at 2.48 and 4 at 2.69 Å) and 8 V (2 at 3.23, 2 at 3.32 and 4 at 3.36 Å) [VAs₆ octahedron, angles 76 to 104°]", "V4": "5 As (1 at 2.44, 2 at 2.53 and 2 at 2.59 Å) and 9 V at 2.71 to 3.32 Å", "V5": "5 As (2 at 2.49, 2 at 2.50 and 1 at 2.55 Å) and 10 V (2 at 2.78 and 8 at 3.16 to 3.36 Å)", "As1": "7 V at 2.44 to 2.57 Å", "As2": "8 V at 2.53 to 2.74 Å"}, "lowest_mixture_of_other_formulas": [{"formula": "V4As3", "space_group": "C2/m", "share_of_atoms": 0.84, "formation_energy_eV_per_atom": -0.629, "structure_is_from": "the Materials Project"}, {"formula": "V3As", "space_group": "Pm-3n", "share_of_atoms": 0.16, "formation_energy_eV_per_atom": -0.527, "structure_is_from": "the Materials Project"}], "energy_above_that_mixture_meV_per_atom": 1}, "measured": ["Measured at an unlisted temperature: a = 9.413 Å and c = 3.336 Å (Acta Chemica Scandinavica A 31, 287, 1977; COD 1529103). The relaxed volume is 2.0% larger. In the measured cell, the relaxed fractional coordinates put every atom within 0.09 Å of its measured place.", "Measured: volume 14.78 Å³/atom (diffraction)."], "notes_on_the_results": {"notes": ["Through its 4 to 6 As, each V shares faces with 0 to 2 V, edges with 8 to 10 V, and corners with 8 to 18 V (V–As–V 123 to 158°).", "Another structure of this formula, one built by analogy with a form of Mn₃As₂, in space group C2/m, lies 1 meV per atom above the crystal, which counts as a tie, and has nearly the same volume.", "The relaxed crystal is itself among the listed phases, one from the Materials Project, and the Materials Project or the COD lists a sample in its space group."]}, "run_times": {"relaxation_and_ground_state": ["r²SCAN single point (20 atoms, 32 k-points, spin-polarised): 87 s on 4 vCPUs (AMD EPYC).", "r²SCAN single point, 64 runs (spin-polarised, light settings): from 21 s (20 atoms, 108 k-points) to 18 min (40 atoms, 54 k-points) on 16 vCPUs (AMD EPYC), summing to 5.0 h.", "r²SCAN relaxation (20 atoms, 126 k-points, spin-polarised, 7 steps): 3.0 min on 16 vCPUs (AMD EPYC).", "r²SCAN single point (20 atoms, 108 k-points, light settings): 13 s on 4 vCPUs (AMD EPYC).", "r²SCAN single point, 10 runs (spin-polarised): from 10 s (20 atoms, 108 k-points, light settings) to 53 s (40 atoms, 54 k-points, light settings) on 16 vCPUs (AMD EPYC), summing to 5.0 min.", "r²SCAN single point, with its SCF unconverged (40 atoms, 54 k-points, spin-polarised, light settings): 8.9 min on 16 vCPUs (AMD EPYC).", "r²SCAN relaxation (20 atoms, 126 k-points, spin-polarised, 6 steps): 32 s on 16 vCPUs (AMD EPYC).", "r²SCAN single point with band energies (20 atoms, 288 k-points, bands at 118 k-points, spin-polarised): 54 s on 16 vCPUs (AMD EPYC).", "Together these used 85 vCPU-hours."]}}